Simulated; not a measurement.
{"material": "amorphous Fe₇₇B₁₄Ni₉", "nominal_atomic_percent": {"B": 14.0, "Fe": 77.0, "Ni": 9.0}, "how_its_cells_were_made": "The learned potential PET-OMat-S 1.0 cooled 4 melts of about 100 atoms (starting temperature 2600 to 2800 K) at 70 to 78 K/ps, with its pressure corrected to DFT's, to 45% of their starting temperature, and then to 300 K in a few ps. VASP, in r²SCAN at one k-point, with collinear spin from a ferromagnetic start, then relaxed each glass's atoms and volume at 0 K. So fast a quench leaves more disorder than a real glass has, and the composition may really crystallise or unmix.", "cell": "Number 4 of 4. One cell's values scatter about the glass's.", "atoms_in_the_cell": {"B": 14, "Fe": 77, "Ni": 9}, "structure": {"method": "A learned potential's quench, relaxed in r²SCAN by VASP.", "cubic_cell_side_angstrom": 10.288, "positions_angstrom": {"B": [[6.72, 8.4, 4.78], [5.22, 0.02, 1.21], [9.69, 1.08, 4.14], [2.24, 3.36, 5.75], [8.67, 6.27, 9.95], [3.93, 8.76, 6.09], [2.84, 4.65, 2.02], [6.49, 3.95, 0.58], [8.81, 3.84, 2.71], [5.74, 7.6, 9.08], [0.98, 5.97, 7.56], [5.47, 5.57, 4.13], [7.33, 2.6, 9.93], [7.98, 0.82, 2.84]], "Fe": [[0.76, 8.56, 0.56], [0.2, 6.25, 0.72], [0.74, 7.76, 6.57], [6.35, 1.67, 5.87], [7.4, 3.89, 6.53], [3.89, 3.36, 9.11], [4.55, 5.89, 8.57], [5.81, 8.0, 6.94], [2.26, 7.55, 4.37], [1.43, 2.95, 9.4], [1.27, 0.83, 0.69], [2.39, 5.05, 10.26], [6.35, 7.09, 2.68], [2.35, 7.09, 1.63], [4.29, 7.07, 0.33], [1.15, 1.39, 5.55], [4.65, 4.71, 0.69], [9.56, 2.01, 2.22], [9.93, 6.73, 4.72], [6.28, 4.16, 8.83], [4.76, 7.43, 4.72], [9.84, 7.51, 8.72], [4.62, 3.38, 6.76], [3.83, 1.96, 4.88], [3.6, 4.87, 4.92], [3.1, 6.84, 6.68], [3.83, 8.53, 8.28], [0.1, 3.19, 4.31], [9.53, 9.97, 9.85], [8.06, 0.98, 8.53], [2.64, 2.06, 7.34], [5.87, 1.91, 8.32], [0.43, 1.28, 8.17], [7.35, 6.25, 8.08], [5.27, 2.09, 0.47], [9.04, 1.7, 6.21], [9.31, 5.64, 6.79], [8.02, 10.21, 4.8], [5.54, 9.89, 9.2], [4.59, 3.42, 2.74], [0.21, 9.39, 4.72], [6.73, 6.14, 0.26], [7.32, 2.56, 1.79], [0.24, 7.66, 2.7], [4.33, 8.7, 2.59], [9.64, 9.71, 7.24], [2.01, 7.06, 9.14], [3.59, 0.91, 2.18], [5.48, 5.56, 6.4], [2.15, 9.71, 6.63], [2.32, 3.33, 3.59], [7.2, 6.37, 5.0], [1.3, 5.28, 5.56], [4.42, 0.39, 6.97], [5.94, 3.68, 4.66], [3.23, 9.21, 0.4], [7.63, 8.62, 8.95], [1.46, 9.42, 8.81], [7.36, 0.44, 0.62], [2.85, 2.81, 1.04], [0.06, 4.94, 9.1], [8.54, 8.08, 1.0], [8.42, 8.13, 3.65], [6.07, 8.51, 0.71], [1.88, 9.35, 2.51], [1.33, 1.22, 3.16], [1.23, 5.48, 3.16], [9.44, 2.15, 10.24], [0.58, 3.8, 1.45], [0.4, 3.49, 6.97], [5.81, 1.31, 3.19], [8.39, 7.98, 6.3], [6.74, 4.73, 2.57], [3.34, 0.94, 9.39], [3.05, 9.95, 4.46], [8.52, 4.34, 0.52], [8.75, 5.98, 2.5]], "Ni": [[7.0, 10.01, 6.96], [2.5, 4.62, 7.66], [7.97, 2.39, 4.15], [9.62, 9.92, 2.32], [8.69, 4.64, 4.61], [6.75, 9.5, 2.75], [5.42, 9.85, 4.95], [8.66, 3.36, 8.34], [4.08, 6.05, 2.76]]}}, "density": {"method": "The volume that VASP's r²SCAN gave after the learned potential's quench.", "known_error": "Against 31 measured amorphous metals it was 3% high on average, and its root-mean-square error in a change was 9%.", "g_per_cm3": 7.59}}